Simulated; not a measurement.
{"formula": "Er3CuGeS7", "space_group": "P6_3", "property": "dielectric response", "method": {"name": "r²SCAN perturbation theory, at 0 K", "program": "our DFT code", "known_error": "In our tests against measurements, in r²SCAN, electronic permittivities over 5, in transition metals' compounds, were typically 16% too high (12 crystals), and static ones under 20 in those compounds were 13% off (10, mostly measured at room temperature), but no tested crystal had 4f in the core without being an oxide."}, "notes": ["Our six compounds of Cu had electronic permittivities 15 to 38% too high.", "The indices and the reflectance, at normal incidence, hold well below the gap and above the vibrations, and the polarisability is by Clausius and Mossotti's relation. A single permittivity is a mean over directions, and the single index and the reflectance follow from the mean electronic permittivity. The principal indices are listed lowest first, and the birefringence is their spread.", "Tensors have x along a and y in the plane of a and b, and a Born tensor is that of the atom at its site's listed position, with a row for each direction of the field. An element's sites are numbered in the structure's order.", "The listed frequencies are harmonic, at Γ and transverse, with each degenerate set given once. Stability away from Γ wasn't calculated.", "The static permittivity is for a cell that keeps its shape, so it leaves out any part from a piezoelectric strain.", "The remaining notes are on the crystal's structure and ground state.", "Er is calculated as trivalent, with its 4f electrons held in the core, so their moment and levels are left out. Its PAW file is pslibrary's, regenerated with an added f projector that was set by agreement with VASP.", "r²SCAN puts Cu's and Ag's filled d levels too high, so such a compound's gap is typically 0.6 to 1.1 eV too narrow, and can close."], "values": {"static_permittivity": 14.9, "electronic_permittivity": 7.1, "ionic_permittivity": 7.76, "refractive_index": 2.67, "principal_refractive_indices": [2.646, 2.675, 2.675], "birefringence": 0.03, "reflectance_below_the_gap": 0.206, "electronic_polarisability_Å3_per_formula_unit": 38.4, "static_permittivity_tensor": [[14.9, 0, 0], [0, 14.9, 0], [0, 0, 14.9]], "electronic_permittivity_tensor": [[7.16, 0, 0], [0, 7.16, 0], [0, 0, 7.0]], "born_charges_e": [{"site": "Er", "mean": 3.98, "tensor": [[3.38, -0.12, 0.28], [0, 4.81, 0.47], [0.14, -0.1, 3.75]]}, {"site": "Cu", "mean": 0.26, "tensor": [[0.19, -0.03, 0], [0.03, 0.19, 0], [0, 0, 0.38]]}, {"site": "Ge", "mean": 2.95, "tensor": [[2.78, 0.16, 0], [-0.16, 2.78, 0], [0, 0, 3.29]]}, {"site": "S1", "mean": -2.14, "tensor": [[-1.97, -0.06, 0], [0.06, -1.97, 0], [0, 0, -2.48]]}, {"site": "S2", "mean": -2.09, "tensor": [[-2.37, 0.12, 0.11], [0.18, -2.12, -0.12], [0.31, -0.08, -1.77]]}, {"site": "S3", "mean": -2.25, "tensor": [[-2.79, -0.07, 0.12], [-0.2, -1.58, -0.3], [0.06, -0.22, -2.38]]}], "infrared_active_frequencies_cm-1": [43, 72, 75, 99, 114, 123, 134, 140, 188, 189, 212, 213, 224, 237, 239, 253, 295, 332, 342, 369, 390, 422], "permittivity_that_each_adds": [0.02, 0.34, 0.1, 0.35, 0.63, 1.14, 0.48, 0.08, 1.15, 0.25, 0.05, 0.05, 0.51, 0.21, 1.89, 0.16, 0.04, 0.03, 0.02, 0.01, 0.17, 0.09], "other_optical_frequencies_cm-1": [71, 76, 81, 85, 87, 95, 111, 123, 128, 161, 194, 198, 220, 233, 245, 254, 256, 282, 283, 321, 340, 372, 401, 422], "highest_polar_longitudinal_frequency_cm-1": 433}, "structure": {"cell": {"a": 9.706, "c": 5.886}, "sites": [["Er", "6c", 0.1407, 0.3593, 0], ["Cu", "2a", 0, 0, 0.086], ["Ge", "2b", "1/3", "2/3", 0.4199], ["S", "2b", "1/3", "2/3", 0.7938], ["S", "6c", 0.0961, 0.5735, 0.2586], ["S", "6c", 0.1068, 0.2609, 0.5589]], "relaxed_in": "r²SCAN", "starting_structure": "a calculated one from the Materials Project"}, "ground_state": {"method": "r²SCAN", "program": "our DFT code", "energy_above_hull_meV_per_atom": 0, "magnetic_order_without_4f_moments": "none"}, "notes_on_the_results": {"notes": ["Of the 7.76 that the ions add to the mean permittivity, 1.89 comes from the vibration at 239 cm⁻¹ (kinetic energy 84% S), 1.15 from that at 188 cm⁻¹ (76% S and 19% Er) and 1.14 from that at 123 cm⁻¹ (45% Cu, 29% Er and 26% S). The lowest vibration that adds 0.1 or more is at 72 cm⁻¹ (86% Cu and 11% Er), and adds 0.34. The polar vibrations' mean frequency, weighted by what each adds and taken over inverse squares, is 145 cm⁻¹.", "The lowest optical vibration's kinetic energy is 87% Er and 12% S, and the highest one's 73% S and 27% Ge."]}, "run_times": {"this_property": ["Our DFT code, r²SCAN DFPT Γ-point phonons, permittivity and Born charges with their ground state (24 atoms, 45 k-points, 288-point k-mesh for the field's response in a reduced basis): 34 min on 16 vCPUs (Intel Xeon)."]}}